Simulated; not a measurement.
{"formula": "IrB", "space_group": "P-6m2", "property": "Bader charges", "method": {"name": "r²SCAN, with Bader's analysis of the density", "program": "our DFT code", "known_error": "In our tests on over 100 crystals, our DFT code's and VASP's mean charges of an element differed by 0.01 e in the median, and by about 0.3 e at most, in perchlorates, where our DFT code's match a calculation with all the electrons."}, "notes": ["A Bader charge is not an oxidation state: in a salt it's usually smaller, and in an alloy it also counts how the atoms share the space.", "Our own script averages the atoms' charges, and gives any maximum of the density on a bond between two like atoms of a non-metal or metalloid to those atoms.", "Electrons between the atoms, as in an electride, count as an atom's unless the density has a maximum there.", "The values leave out spin–orbit coupling."], "structure": {"cell": {"a": 3.034, "c": 2.699}, "sites": [["Ir", "1a", 0, 0, 0], ["B", "1d", "1/3", "2/3", 0.5]], "relaxed_in": "r²SCAN", "starting_structure": "a calculated one from the Materials Project"}, "values": {"mean_charges_e": {"Ir": -0.28, "B": 0.28}, "mean_basin_volumes_Å3": {"Ir": 15.2, "B": 6.4}}, "ground_state": {"method": "r²SCAN", "program": "our DFT code", "energy_above_hull_meV_per_atom": 46, "magnetic_order": "none"}, "notes_on_the_results": {"notes": ["The remaining notes are on the crystal's structure and ground state.", "The crystal lies 46 meV per atom above another structure of this formula, one built by analogy with a form of CoB, in space group Cmcm."]}, "run_times": {"this_property": ["Our DFT code, r²SCAN single point with Bader charges (2 atoms, 11,616 k-points): 15 s on 4 vCPUs (AMD EPYC)."]}}